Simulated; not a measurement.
{"property": "adsorption energy", "adsorbate": "N2O", "adsorbate_name": "nitrous oxide", "adsorbate_formula": "N2O", "surface": "bare NiSi(010), in the setting Pnma, whose b is the shortest axis", "series": ["Adsorption of oxidants on bare NiSi(010), in the setting Pnma, whose b is the shortest axis, changing the oxidant", "Adsorption of N2O on bare silicides and aluminides, changing the compound"], "definition": "The energy of the slab with one adsorbate, less those of the relaxed clean slab and the free adsorbate, so that a negative one means binding. It has no zero-point, thermal or spin–orbit term.", "method": "Plane-wave PAW DFT, with a dipole correction and Gaussian smearing of 0.2 eV, extrapolated to none. r²SCAN+rVV10 relaxed the slabs at a cutoff of 570 eV with a shifted 2×2 mesh, and their energies are single points with a shifted 3×3 mesh. rev-vdW-DF2 and vdW-DF2 each relaxed the lowest structure and its references again, with no search of its own (so a looser form may be lower in it) and with the slab scaled to its own lattice, at 510 eV (570 for vdW-DF2). The free adsorbate is in a box, at Γ with 0.01 eV of smearing. The DFT code's cutoffs are the middle of a smooth edge, and its single points have its search for lower electronic states. The slab's runs have no spin.", "slab": "The slab was cut from the bulk crystal, with 5 atomic layers. The lowest 2 are held at the bulk's places. Its cell has 40 Ni and 40 Si, and one adsorbate on one side, which is 0.89 per nm².", "search": "The learned potential PET-MAD with D3 and another learned potential proposed poses from 208 starts and 24 further moves. DFT took a few steps in 13 trials, and went on to relax 5. The search was for the whole molecule, and didn't look for its reactions, whose products may lie much lower. Starts were put in contact, so a barrier may lie between the gas and a structure here.", "known_errors": "This sort of face wasn't checked against measurements. On others r²SCAN+rVV10 mostly bound small adsorbates too strongly, with mean errors of 23% for atoms, radicals and CO on bare metals, 31% for other molecules there and 41% on bare conducting compounds. Against the RPA on its own structures, on Cu, Ru, Mo and TiN, r²SCAN+rVV10 bound molecules more strongly by 0.42 eV on average (44%, in 38 cases), and atoms and radicals by 0.45 eV (12%, in 17). rev-vdW-DF2 did so by 21% and 13%. In 70 random cases, two searches that were at least as thorough as this one differed by over 0.05 eV in five (by up to 1.2 eV, or about 50%), and in a sixth only one of them found a minimum with the molecule whole. So a lower structure is missed in a few per cent or more. In 25 cases, 1.3 to 2 times the area moved the energy by 0.02 eV on average (1%), and 0.19 at most. On ten metallic faces two more held layers moved CO's and O's energies by 0.06 eV on average (2%), and by 0.13 at most.", "notes": ["This five-layer slab takes a (1×2) distortion of up to 0.5 Å, which is calculated and not a measured one, and an adsorbate can change it.", "The energies here count from a higher, metastable form."], "doubts": ["Some of these results are doubtful; see the notes after them."], "adsorption_energy_eV": {"r²SCAN+rVV10": -1.79, "rev-vdW-DF2": -1.6, "vdW-DF2": null}, "why_null": {"vdW-DF2": "It didn't keep this form in that functional. It is split into N2 (bonded to the surface's Ni) and O (bonded to the surface's Si). Within the adsorbate 1 N–O bond opened."}, "agreement": "The 2 functionals agree on the sign. They span 0.19 eV, or 11% of r²SCAN+rVV10's value.", "lower_product_from_another_start": {"about": "So in r²SCAN+rVV10 the whole adsorbate is at best metastable. The barrier to this wasn't calculated and may be high, and other products may lie lower.", "binding": "It is split into N2 (bonded to the surface's Ni) and O (bonded to the surface's Si). Within the adsorbate 1 N–O bond opened. Within the slab 4 Ni–Si bonds opened and 1 Ni–Si and 1 Si–Si bonds formed.", "energy_from_the_same_zero_eV": {"r²SCAN+rVV10": -4.75, "rev-vdW-DF2": -4.43, "vdW-DF2": -4.59}}, "in_r²SCAN+rVV10": {"geometry": {"about": "A bond here is a distance within 0.4 Å of the sum of two covalent radii, or 0.3 Å with H.", "binding": "Its O is bonded to 1 Si of the surface; 1 of its N is bonded to 1 Ni and 1 Si of the surface; 1 of its N is bonded to 1 Si of the surface. Within the slab 4 Ni–Si bonds opened.", "bonds_to_the_surface": {"adsorbate O (which had bonds to 1 N) to surface Si": {"ang": [1.73], "bond_index_ICOBI": [0.7]}, "adsorbate N (which had bonds to 1 N) to surface Si": {"ang": [1.79], "bond_index_ICOBI": [0.9]}, "adsorbate N (which had bonds to 1 N) to surface Ni": {"ang": [1.93], "bond_index_ICOBI": [0.32]}, "adsorbate N (which had bonds to 1 N and 1 O) to surface Si": {"ang": [1.86], "bond_index_ICOBI": [0.63]}}, "height_of_its_lowest_N_over_the_outermost_Ni_and_Si_ang": 1.07, "its_most_changed_bonds_free_and_adsorbed_ang": {"N–O": [[1.179, 1.463]], "N–N": [[1.126, 1.308]]}, "angles_free_and_adsorbed_deg": {"at its bonded N": [[180.0], [113.1]]}, "largest_move_in_the_slab_but_for_H_ang": {"Si": 0.79}, "shortest_distance_to_its_periodic_images_ang": 7.97}, "parts_of_the_energy_eV": {"straining_the_slab": 0.62, "straining_the_adsorbate": 4.73, "joining_the_two_in_those_shapes": -7.14}, "rVV10's_term_within_the_whole_eV": -0.26, "bader_charges_e": {"net_on_the_adsorbate's_atoms": -2.36, "at_its_closest_bonds_before_and_after": {"adsorbate O (which had bonds to 1 N)": [-0.36, -0.99], "adsorbate N (which had bonds to 1 N)": [0.19, -0.97], "surface Ni": [-0.28, -0.26], "adsorbate N (which had bonds to 1 N and 1 O)": [0.17, -0.4]}}, "dipole_of_the_free_adsorbate_debye": 0.12, "work_function_clean_and_covered_eV": [4.81, 5.08], "d_band_centre_of_the_clean_site_from_the_fermi_level_eV": {"Ni": -1.92}, "vibrations": {"about": "Harmonic and unscaled. The slab is fixed but for atoms bonded to the adsorbate (unless 6.5 or more times as heavy as their partner), so some modes are partly the slab's. The zero-point change is with all of it fixed. The adsorbed list has only modes with over 12% of their kinetic energy on the adsorbate. Modes against the surface are rough, and those under 100 cm⁻¹ aren't listed.", "free_per_cm": [2343, 1338, 617, 616], "adsorbed_per_cm": [1051, 803, 662, 618, 489, 461, 407, 359, 347, 280, 268, 256, 244, 199, 188, 184, 164, 144], "change_of_zero_point_energy_on_adsorption_eV": -0.02}, "other_relaxed_structures": [{"binding": "Its O is bonded to 1 Si of the surface; 1 of its N is bonded to 2 Si of the surface; 1 of its N is bonded to 1 Ni of the surface.", "closest_bonds": ["adsorbate O (which had bonds to 1 N) to surface Si, 1.75 Å", "adsorbate N (which had bonds to 1 N) to surface Si, 1.84 Å"], "energy_from_the_same_zero_eV": -1.72}], "structure": {"about": "In Å, from the slab's nearest atom, with z along the outward normal.", "cell_ang": [[10.179, 0.0, 0.0], [0.0, 11.095, 0.0], [0.0, 0.0, 24.0]], "adsorbate": ["N 3.17 -0.14 0.89", "N 2.28 -1.08 1.09", "O 0.94 -0.54 1.34"], "nearest_atoms_of_the_slab": ["Si 0.00 0.00 0.00", "Si 4.71 -0.06 -0.01", "Si 2.17 -2.42 -0.19", "Ni 3.04 1.51 -0.10", "Ni 3.22 -0.89 -1.85", "Si 1.61 0.75 -1.72", "Ni 0.70 -1.48 -1.71", "Ni 0.57 2.26 -0.29", "Ni 5.68 2.02 -0.27", "Ni 0.52 -3.94 -0.20", "Ni -1.87 1.34 -0.20", "Ni 5.75 -1.49 -1.53", "Ni 3.07 -4.55 -0.29", "Si 4.10 -3.05 -1.64", "Si 4.06 2.54 -1.78", "Ni 5.64 -3.80 -0.20", "Si -2.78 -2.44 -0.13"]}}, "as_the_other_functionals_relaxed_it": {"rev-vdW-DF2": {"lattice_longer_by_percent": 0.9, "binding": "Its O is bonded to 1 Si of the surface; 1 of its N is bonded to 1 Ni and 1 Si of the surface; 1 of its N is bonded to 1 Si of the surface.", "bond_from_its_O_to_Si_ang": 1.74, "clean_slab's_largest_move_from_r²SCAN+rVV10's_scaled_one_ang": 0.5}}, "orbital_levels_from_the_vacuum_eV": {"about": "An empty level within 1.2 eV of the vacuum is left out.", "r²SCAN+rVV10": {"free_adsorbate": {"highest_filled": -8.64, "lowest_empty": -1.22}}}, "notes_on_the_results": {"doubts": ["In rev-vdW-DF2 an atom of the slab far from the adsorbate moved by 0.3 Å, so that value may depend on the size of the cell, and compare two forms of the slab."]}, "runs_below": "They are those on the slab with its adsorbate, and any that ran out of memory. The references' had like inputs, and are left out with their warnings. The first steps were stopped after six on purpose, which the DFT code can call a failure.", "run_times": ["relaxations with a learned potential, and not DFT (83 atoms): 31 s on one shared H100.", "search for poses with the learned potential PET-MAD-S 1.6.0 and D3 (83 atoms): 563 s on 16 vCPUs (Intel Xeon).", "r²SCAN+rVV10 first steps from several poses in the DFT code, 4 runs (83 atoms): 422 to 1,752 s each on 8 vCPUs (AMD EPYC, Intel Xeon).", "r²SCAN+rVV10 relaxation, 3 runs (83 atoms): 89 to 388 s each on 8 vCPUs (AMD EPYC, Intel Xeon).", "r²SCAN+rVV10 forces at displaced structures, for vibrations, in the DFT code (83 atoms): 1,716 s on 8 vCPUs (AMD EPYC).", "r²SCAN+rVV10 single point, 3 runs (83 atoms): 345 to 879 s each on 8 vCPUs (AMD EPYC, Intel Xeon).", "rev-vdW-DF2 relaxation, 2 runs (83 atoms): 107 to 285 s each on 8 vCPUs (AMD EPYC, Intel Xeon).", "rev-vdW-DF2 single point, 2 runs (83 atoms): 116 to 153 s each on 8 vCPUs (Intel Xeon).", "vdW-DF2 relaxation, 2 runs (83 atoms): 229 to 979 s each on 8 vCPUs (AMD EPYC, Intel Xeon).", "vdW-DF2 single point, 2 runs (83 atoms): 85 to 166 s each on 8 vCPUs (AMD EPYC, Intel Xeon)."]}